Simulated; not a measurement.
{"formula": "CsPbF5", "space_group": "Imma", "property": "band gap", "method": {"name": "HSE06, without phonons or spin–orbit coupling, but for the values that name the coupling", "program": "dft"}, "notes": ["The change that spin–orbit coupling makes to the gap is from HSE06 made self-consistent with it."], "values": {"band_gap_eV": 4.91, "gap_type": "direct", "valence_top_at": "Γ", "conduction_bottom_at": "Γ", "least_direct_gap_eV": 4.91, "band_gap_with_spin_orbit_eV": 4.89, "least_direct_gap_with_spin_orbit_eV": 4.89}, "structure": {"cell": {"a": 8.481, "b": 8.548, "c": 8.423}, "sites": [["Cs", "4e", 0, 0.25, 0.7213], ["Pb", "4c", 0.25, 0.25, 0.25], ["F", "4e", 0, 0.25, 0.3142], ["F", "8g", 0.25, 0.0116, 0.25], ["F", "8i", 0.2047, 0.25, 0.0129]], "relaxed_in": "r²SCAN", "starting_structure": "a calculated one from the Alexandria database"}, "ground_state": {"method": "r²SCAN", "program": "dft", "energy_above_hull_meV_per_atom": 8, "band_gap_eV": 3.73, "band_gap_with_spin_orbit_eV": 3.76, "magnetic_order": "none"}, "notes_on_the_results": {"notes": ["The remaining notes are on the crystal's structure and ground state.", "The crystal's relaxation began in space group C2/c with 14 atoms in the primitive cell, and ended within 0.03 Å of the higher symmetry of space group Imma.", "Another structure of this formula, one built by analogy with a form of CsTbF₅, in space group Cmce, lies 7 meV per atom below the crystal."], "on_the_method": {"known_error": "In our tests on ten ionic halides to which it gave 4 to 6 eV, HSE06 was 1.1 to 2.6 eV narrower than the measured band gap."}}, "run_times": {"this_property": ["HSE06 single point with band energies (14 atoms, 3×3×3 k-mesh, bands at 5 k-points): 11 s on 16 vCPUs (Intel Xeon).", "HSE06 single point (14 atoms, 16 k-points): 16 s on 16 vCPUs (Intel Xeon).", "HSE06+SOC single point (14 atoms, 16 k-points): 68 s on 16 vCPUs (Intel Xeon).", "Together these used 25 vCPU-minutes."]}}